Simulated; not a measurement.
{"formula": "Li5AlO4", "space_group": "Pbca", "property": "point defect", "of": {"defect": "Fe on Li's site", "site": ["Li", "8c", 0.1669, 0.6196, 0.6058]}, "method": {"name": "DD-RSH-CAM supercell at one k-point, with the atoms held where r²SCAN left them after a search in PBEsol, and corrected for its size", "program": "VASP 6.6.1, with our DFT code for the band gap and the permittivities, and pydefect 0.10.1 for the correction", "known_error": "Only four levels of V to Ni in semiconductors were checked, which were 0.5 eV from measured ones on average and up to 1.2."}, "notes": ["VASP then ran DD-RSH-CAM on six of the defect's structures and on the perfect cell, with the atoms held. Those are the states that were stable in r²SCAN or might become so, with any other spin that lay lowest in PBEsol but that neither of the two could hold, and the hybrid hasn't tested any other charge. The valence-band top is the perfect cell's highest level, moved by r²SCAN's step from its k-point to the true top, and the gap of 9.1 eV is DD-RSH-CAM's by our DFT code. DD-RSH-CAM's share of exact exchange falls from 100% at short range to 37% at long range, which is the inverse of the crystal's electronic permittivity, and is half way between at 0.4 Å.", "Where Fe has a partly filled d or f shell, its levels are less sure, since its structures and spins come from semilocal functionals, and a hybrid too can misplace such a shell.", "Only the nearest neighbours are listed, so longer bonds may be left out.", "The remaining notes are on the crystal's structure and ground state.", "The gap in r²SCAN is typically 20 to 30% too narrow, by our tests."], "caution": "Some of these results are doubtful; see the notes after them.", "values": {"host_band_gap_eV": 9.12, "stable_charges": [2, 1, 0, -1], "transition_levels": [{"charges": "+2/+1", "above_valence_band_eV": 3.54, "below_conduction_band_eV": 5.58}, {"charges": "+1/0", "above_valence_band_eV": 7.2, "below_conduction_band_eV": 1.92}, {"charges": "0/-1", "above_valence_band_eV": 9.06, "below_conduction_band_eV": 0.06}]}, "structure": {"cell": {"a": 8.909, "b": 9.066, "c": 9.032}, "sites": [["Li", "8c", 0.0992, 0.1445, 0.1269], ["Li", "8c", 0.1026, 0.6589, 0.8816], ["Li", "8c", 0.1315, 0.621, 0.1466], ["Li", "8c", 0.1384, 0.1018, 0.3856], ["Li", "8c", 0.1669, 0.6196, 0.6058], ["Al", "8c", 0.1162, 0.123, 0.8559], ["O", "8c", 0.0005, 0.2425, 0.9632], ["O", "8c", 0.0061, 0.5104, 0.7474], ["O", "8c", 0.2321, 0.243, 0.7519], ["O", "8c", 0.2387, 0.038, 0.9855]], "relaxed_in": "r²SCAN", "starting_structure": "a calculated one from the Materials Project"}, "ground_state": {"method": "r²SCAN", "program": "our DFT code", "energy_above_hull_meV_per_atom": 0, "magnetic_order": "none"}, "notes_on_the_results": {"notes": ["Charges from +3 to −3 were calculated, in a supercell of 80 atoms whose images lie 8.9 Å apart. There, at one mean-value k-point, away from Γ, VASP relaxed 42 defect structures with PBEsol, and then, with r²SCAN, the best at each charge that the defect held. A relaxation stops, often at its first step in the second functional, once it is predicted to gain under 4 meV more in the first or 8 meV in the second, and that gain is counted. One that runs out of steps may have up to 50 meV left. The size correction (after Kumagai and Oba) uses a static permittivity of 6.5 to 7.0 by axis. Of three sites it is on the one that is lowest at a charge of +1, by 0.06 and 0.12 eV in PBEsol. Its other charges were started only there, and on another site its levels may differ. Of the five sites that Li has, only three were calculated.", "As the Fermi level rises through the gap, the defect's charge goes from +2 to +1, then 0, then −1. (+2/+1) lies 3.54 eV above the valence-band top and 5.58 eV below the conduction-band bottom. (+1/0) lies 7.20 eV above the valence-band top and 1.92 eV below the conduction-band bottom. (0/−1) lies 9.06 eV above the valence-band top and 0.06 eV below the conduction-band bottom.", "Counting from the valence-band top, the study from r²SCAN's energies, in HSE06's gap of 6.6 eV, has (+2/+1) at 1.91 eV; (+1/0) at 4.53 eV; (0/−1) at 6.01 eV. That puts (+2/+1) 4.72 eV, (+1/0) 2.10 eV and (0/−1) 0.61 eV below HSE06's conduction-band bottom.", "At a charge of +1, with four unpaired electrons and 95% of the atoms' spin on one Fe, it has 4 O at 1.89 to 2.21 Å, where Li had 4 O at 1.91 to 2.16 Å. At a charge of 0, with three unpaired electrons and 94% of the atoms' spin on one Fe, it has 3 O at 1.88 to 2.31 Å, where Li had 4 O at 1.91 to 2.16 Å (of which 1 O is now 2.41 Å away), and lies 0.4 Å off the site. At a charge of +2, with five unpaired electrons and 89% of the atoms' spin on one Fe, it has 4 O at 1.86 to 1.97 Å, where Li had 4 O at 1.91 to 2.16 Å. At a charge of −1, with two unpaired electrons and 88% of the atoms' spin on one Fe, it has 2 O at 1.92 Å, where Li had 4 O at 1.91 to 2.16 Å (of which 2 O are now 2.54 to 2.66 Å away), and lies 0.5 Å off the site.", "At a charge of −2, DD-RSH-CAM leaves a force of 1.2 eV/Å, net of any in the perfect cell, on an atom of a localised state that misses being stable by 0.48 eV, so that state might gain up to some tenths of an eV by relaxing.", "The level (0/−1) lies so near the conduction-band bottom that the charge −1 may not be stable. In our tests on nine oxides of Zn, Cd or main-group metals, DD-RSH-CAM's gap was always wider than the measured one, by 0.7 eV on average. So this gap may be too wide, and levels may lie nearer one edge or both than is given."]}, "run_times": {"this_property": ["Our DFT code, r²SCAN DFPT permittivity and Born charges with their ground state (80 atoms, 3×3×3 k-mesh, further k-points of its own for the field's response): 38 s on 16 vCPUs (AMD EPYC).", "Our DFT code, RPA@r²SCAN dielectric matrix at one q-point with its ground state (80 atoms, 1 k-point, 3,043 empty bands, 100 eV screening cutoff): 1.9 min on 16 vCPUs (AMD EPYC).", "Our DFT code, DD-RSH-CAM single point (80 atoms, 8 k-points): 1.7 min on 32 vCPUs (AMD EPYC).", "Our DFT code, r²SCAN single point (80 atoms, 3×3×3 k-mesh): 9 s on 16 vCPUs (AMD EPYC).", "Our DFT code, HSE06 single point (80 atoms, 8 k-points): 1.8 min on 32 vCPUs (AMD EPYC).", "Our DFT code, r²SCAN single point with band energies (80 atoms, 36 k-points, bands at 4 k-points): 13 s on 16 vCPUs (AMD EPYC).", "Our DFT code, r²SCAN DFPT Γ-point phonons, permittivity and Born charges with their ground state (80 atoms, 3×3×3 k-mesh, further k-points of its own for the field's response): 3.8 min on 16 vCPUs (AMD EPYC).", "pydefect, finite-size charge corrections, 49 runs: 2 to 4 s each on 4 vCPUs, summing to 1.9 min.", "Its runs, timed or not, include those on the perfect crystal, and the semilocal search for the defect's structures."]}}